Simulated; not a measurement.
{"formula": "Mn(SO4)F", "space_group": "C2/c", "property": "magnetic ordering temperature, exchange couplings and magnons", "method": {"name": "r²SCAN+U (U = 1.7 eV on Mn) fit to collinear orders' energies, with a classical Monte Carlo", "program": "The DFT code and UppASD 6.0.2", "known_error": "On oxides and fluorides with a U it was mostly too low, and came within a quarter of the measured ordering temperature for 7 of 9 in our first test but only 1 of 11 in a second, where it gave 0.1 to 2 times the measured one, and it was far too high for a ferromagnetic iodide."}, "notes": ["The couplings are from the energies of collinear orders, with the relaxed crystal held. 20 runs were made, in cells of up to 28 atoms. The k-meshes have 60 to 128 points.", "The Curie–Weiss temperature is much rougher than an ordering temperature, and can have the wrong sign where couplings compete.", "A coupling's neighbours are the number of such pairs that an atom of its first site has, on average.", "With the same couplings, quantum spins S would have mean-field and Curie–Weiss temperatures (S + 1)/S times as large as these classical ones.", "With a U the couplings and magnons may still be too strong. Classical spins order too low, which can hide that in the temperature.", "The remaining notes are on the crystal's structure and ground state.", "In our tests on oxides, the gap in r²SCAN with a U missed measured ones by 0.5 eV on average, and was about as often too wide as too narrow.", "r²SCAN+U can choose the wrong magnetic order, or give one to a crystal that really has none."], "caution": "Some of these results are doubtful; see the notes after them.", "values": {"neel_temperature_K": 32, "mean_field_temperature_K": 70, "curie_weiss_temperature_K": 25, "model_keeps_the_order": true, "magnon_bandwidth_meV": 17, "fastest_magnon_speed_km_per_s": 2.6, "mean_spins_with_what_they_induce_μB": {"Mn": 4.0}, "chief_couplings": [{"pair": "Mn–Mn", "distance_Å": 3.69, "neighbours": 2, "spins": "parallel", "J_meV": 6.9}, {"pair": "Mn–Mn", "distance_Å": 5.11, "neighbours": 4, "spins": "opposed", "J_meV": -0.48}, {"pair": "Mn–Mn", "distance_Å": 5.13, "neighbours": 2, "spins": "opposed", "J_meV": -1.89}, {"pair": "Mn–Mn", "distance_Å": 6.1, "neighbours": 2, "spins": "parallel", "J_meV": -0.77}]}, "structure": {"cell": {"a": 7.156, "b": 7.35, "c": 7.096, "beta": 117.62}, "sites": [["Mn", "4c", 0.25, 0.25, 0], ["S", "4e", 0, 0.1359, 0.25], ["O", "8f", 0.1, 0.2652, 0.1608], ["O", "8f", 0.1603, 0.0266, 0.4196], ["F", "4e", 0, 0.6753, 0.25]], "relaxed_in": "r²SCAN+U (U = 1.7 eV on Mn)", "starting_structure": "a calculated one, made by putting other elements into a structure from the Materials Project or the Crystallography Open Database and relaxing it with the learned potential PET-OMat"}, "ground_state": {"method": "r²SCAN+U", "program": "dft", "energy_above_hull_meV_per_atom": 16, "magnetic_order": "antiferromagnetic"}, "notes_on_the_results": {"notes": ["They are fitted to E = −Σ J e·e over pairs of unit vectors, so a positive J favours parallel spins. There are 7 couplings, out to 7.2 Å, which take in those of longer bonds. Of the couplings, 3 are too small to tell from none, and taken as none. The fit misses the energies by 0.22 meV per spin, where those energies span 17 meV per spin. So large a misfit could hide weak couplings that matter, so the results are rough.", "All of one atom's couplings add up to: Mn +18.0 meV. In such a sum each counts as positive where it favours this order. In the model, parallel spins lie 5.7 meV per spin above this order, with the structure held.", "This order isn't quite stable in the model, but cooling it in UppASD finds nothing that is lower by a thousandth of its energy.", "In one direction its order has next to no stiffness, since its layers or chains are hardly coupled or since couplings cancel, and a lone layer or chain of such spins never quite orders. So the Monte Carlo's figure is only an estimate: the temperature at which the order spreads across the finite sample that was simulated, or across one of its layers. Whether and where the real crystal orders would depend on its anisotropy and on quantum fluctuations, which are left out.", "The magnons are from linear spin-wave theory without anisotropy. The long waves' speed in the slowest direction couldn't be settled.", "The remaining notes are on the crystal's structure and ground state.", "The crystal lies 16 meV per atom above another structure of this formula, one built by analogy with a form of FeSO₄F, in space group P-1.", "In rougher runs, whose k-points may differ, another magnetic order has nearly the lowest one's energy, and a gap in r²SCAN+U that is about 0.4 eV wider."]}, "run_times": {"this_property": ["r²SCAN+U single point, 20 runs (spin-polarised): from 11 s (14 atoms, 128 k-points) to 34 s (28 atoms, 64 k-points) on 16 vCPUs (AMD EPYC), summing to 6.6 min.", "UppASD, classical Heisenberg Monte Carlo temperature scan with the model's ground state and spin waves (4 spins and 20 couplings per cell, supercells of some thousands of spins): 20 s on 16 vCPUs (Intel Xeon).", "Together these used 1.9 vCPU-hours."]}}